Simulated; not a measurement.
{"formula": "Cs2SnAs2", "space_group": "Ibam", "property": "quasiparticle band gap", "method": {"name": "G₀W₀ from r²SCAN, without phonons or spin–orbit coupling, but for the values that name the coupling", "program": "dft", "known_error": "In our tests on 16 semiconductors with heavy atoms, none an oxide, G₀W₀ from r²SCAN missed the measured band gap by 0.2 eV on average without spin–orbit coupling, and by 0.13 with it."}, "notes": ["For the gap with spin–orbit coupling, each band edge is moved as the coupling moves it in r²SCAN.", "The DFT code gives the quasiparticle levels, and our own scripts extrapolate them in plane waves and k-points and interpolate them onto a denser mesh of k-points.", "Coordinates of k are in the reciprocal axes of the conventional cell."], "values": {"band_gap_eV": 2.01, "gap_type": "indirect", "valence_top_at": "zone-boundary point k = (0, 1, 0)", "conduction_bottom_at": "Γ", "least_direct_gap_eV": 2.31, "least_direct_gap_at": "Γ", "numerical_error_eV": 0.05, "quasiparticle_weight_at_valence_top": 0.75, "quasiparticle_weight_at_conduction_bottom": 0.8, "gap_between_the_same_states_in_r²SCAN_eV": 1.38, "gap_between_the_same_states_with_bare_exchange_eV": 6.5, "band_gap_with_spin_orbit_eV": 2.02, "least_direct_gap_with_spin_orbit_eV": 2.32}, "structure": {"cell": {"a": 7.707, "b": 14.698, "c": 6.932}, "sites": [["Cs", "8j", 0.1598, 0.3531, 0], ["Sn", "4a", 0, 0, 0.25], ["As", "8j", 0.1758, 0.099, 0]], "relaxed_in": "r²SCAN+rVV10", "starting_structure": "a measured one from the Crystallography Open Database"}, "ground_state": {"method": "r²SCAN+rVV10", "program": "dft", "energy_above_hull_meV_per_atom": 0, "band_gap_eV": 1.31, "band_gap_with_spin_orbit_eV": 1.32, "magnetic_order": "none"}, "notes_on_the_results": {"notes": ["G₀W₀ starts from r²SCAN without rVV10, whose gap on this structure is 1.35 eV.", "On 36 k-points, with the screening and the empty bands cut off at 100 eV, G₀W₀'s gap is an unconverged 1.98 eV. Extrapolating the mesh, from 16 and 36 points, changes that by 0.00 eV. Extrapolating the basis, by runs with harder PAW files and cutoffs of up to 260 eV on a coarser mesh, and by a remainder that is fitted to higher cutoffs in small cells, changes it by +0.04 eV. The numerical error is about ±0.05 eV, mostly from the basis.", "Spin–orbit coupling changes r²SCAN's gap by under 0.02 eV."]}, "run_times": {"this_property": ["G₀W₀@r²SCAN quasiparticle energies with their ground state, 3 runs (10 atoms): from 21 s (16 k-points, 954 bands, 100 eV screening cutoff) to 41 s (36 k-points, 954 bands, 100 eV screening cutoff) on 16 vCPUs (AMD EPYC), summing to 98 s.", "G₀W₀@r²SCAN quasiparticle energies with their ground state, 2 runs (10 atoms, 4 k-points): 20 s (954 bands, 100 eV screening cutoff) and 53 s (1,029 bands, 105 eV screening cutoff) on 4 vCPUs (Intel Xeon).", "G₀W₀@r²SCAN quasiparticle energies with their ground state (10 atoms, 4 k-points, 3,808 bands, 260 eV screening cutoff): 2.0 min on 60 vCPUs (Intel Xeon).", "r²SCAN+rVV10 single point with band energies, 2 runs (10 atoms, 32 k-points): 11 s (bands at 9 k-points) and 21 s (bands at 3 k-points) on 4 vCPUs (Intel Xeon).", "r²SCAN single point, 2 runs (10 atoms): 11 s (32 k-points) and 23 s (96 k-points) on 4 vCPUs (AMD EPYC).", "r²SCAN single point with band energies, 4 runs (10 atoms, 32 k-points): from 14 s (bands at 22 k-points) to 18 s (bands at 31 k-points) on 4 vCPUs (AMD EPYC), summing to 65 s.", "r²SCAN+SOC single point with band energies (10 atoms, 32 k-points, with a search for the band edges over many further k-points): 17 s on 16 vCPUs (AMD EPYC).", "r²SCAN single point with band energies (10 atoms, 32 k-points, bands at 3 k-points): 8 s on 4 vCPUs (Intel Xeon).", "Together these used 2.7 vCPU-hours."]}}